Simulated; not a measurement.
{"formula": "BaAgO2", "space_group": "P4/mmm", "property": "plasma frequency and Fermi velocity", "method": {"name": "r²SCAN", "program": "The DFT code and BoltzTraP2 26.3.1", "known_error": "In our tests on 28 metals, its plasma frequencies missed the measured ones by 13% in the median and were mostly too high, most of all in the magnets Fe and FeSn, at 1.7 and 2.6 times the measured."}, "notes": ["BoltzTraP2 interpolated the bands from 684 irreducible k-points. The sums over the Fermi surface are at 300 K, without spin–orbit coupling. The plasma frequency is Drude's, unscreened. All electrons are taken to have one mean free path λ, which isn't calculated. Correlations that make electrons heavier are left out."], "caution": "The crystal's structure or ground state is in some doubt; see the notes after the results.", "values": {"plasma_frequency_eV": 4.26, "rms_fermi_velocity_1e5_m_per_s": 8.85, "resistivity_times_mean_free_path_1e-16_ohm_m2": 24.0, "lowest_plasma_frequency_eV": 0.41, "highest_plasma_frequency_eV": 5.21, "resistivity_times_mean_free_path_along_best_axis_1e-16_ohm_m2": 16.0, "resistivity_times_mean_free_path_along_worst_axis_1e-16_ohm_m2": null}, "structure": {"cell": {"a": 4.272, "c": 3.67}, "sites": [["Ag", "1a", 0, 0, 0], ["Ba", "1d", 0.5, 0.5, 0.5], ["O", "2f", 0, 0.5, 0]], "relaxed_in": "r²SCAN", "starting_structure": "a calculated one from the Materials Project"}, "ground_state": {"method": "r²SCAN", "program": "dft", "energy_above_hull_meV_per_atom": 0, "magnetic_order": "none"}, "notes_on_the_results": {"notes": ["The plasma frequency is 5.21 eV in the ab plane and 0.41 along c, with a root mean square of 4.26. On their own k-mesh, these sums have 0.15 states per eV and atom at the Fermi level.", "The resistivity times λ is 16.0 × 10⁻¹⁶ Ω m² in the ab plane and 2500 along c, with a harmonic mean of 24.0. A product of over 999 isn't given as a value, since it is only rough, and the k-mesh's noise can make it far too low.", "The remaining notes are on the crystal's structure and ground state.", "Learned potentials relaxed some other structures of this formula and put them higher, and DFT didn't calculate them, so one may still be lower.", "By the formula's charges, there are holes on its Ag or its anions, which r²SCAN may spread too far. So the real crystal may have moments or a gap, as most other salts with such holes do in our calculations."]}, "run_times": {"this_property": ["r²SCAN single point with band energies, 5 runs (4 atoms, 686 k-points): from 8 s (bands at 115 k-points) to 14 s (bands at 320 k-points) on 4 vCPUs (AMD EPYC), summing to 52 s.", "BoltzTraP2, band interpolation and Boltzmann transport, 3 runs (4 atoms, 2 bands): from 5 s (115 irreducible k-points) to 7 s (684 irreducible k-points) on 4 vCPUs (AMD EPYC), summing to 17 s.", "Together these used 4.6 vCPU-minutes."]}}